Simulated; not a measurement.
{"formula": "Na4Rh3IrSe8", "space_group": "R-3m", "property": "electric field gradients and quadrupole couplings", "method": {"name": "r²SCAN", "program": "dft", "known_error": "These runs use's own PAW data, which differ from the ground state's."}, "notes": ["The gradients are for atoms at rest. Vzz is the tensor's principal value of largest size. A coupling is the size of eQVzz/h, for the isotope's tabulated quadrupole moment Q (Stone, IAEA, INDC(NDS)-0833, 2021). A site's number counts its element's sites in the structure's order.", "Spin–orbit coupling is left out, which can move the gradients at and beside Ir. In our tests it moved some heavy elements' by next to nothing, and Bi's in Bi₂Se₃ by over half."], "values": {"sites": {"Na1": {"Vzz_1e21_V_per_m2": -0.113, "asymmetry": 0.0, "isotope": "23Na", "quadrupole_coupling_size_MHz": 0.285, "highest_NQR_line_MHz": 0.143}, "Na2": {"Vzz_1e21_V_per_m2": -0.168, "asymmetry": 0.05, "isotope": "23Na", "quadrupole_coupling_size_MHz": 0.422, "highest_NQR_line_MHz": 0.211}, "Rh": {"Vzz_1e21_V_per_m2": 3.24, "asymmetry": 0.08}, "Ir": {"Vzz_1e21_V_per_m2": 8.8, "asymmetry": 0.0, "Vzz_axis": "along c", "isotope": "191Ir", "quadrupole_coupling_size_MHz": 174, "highest_NQR_line_MHz": 86.8}, "Se1": {"Vzz_1e21_V_per_m2": -5.99, "asymmetry": 0.0}, "Se2": {"Vzz_1e21_V_per_m2": -6.97, "asymmetry": 0.35}}}, "structure": {"cell": {"a": 7.572, "c": 19.723}, "sites": [["Na", "3a", 0, 0, 0], ["Na", "9e", 0.5, 0, 0], ["Rh", "9d", 0.5, 0, 0.5], ["Ir", "3b", 0, 0, 0.5], ["Se", "6c", 0, 0, 0.2307], ["Se", "18h", 0.1666, 0.8334, 0.5636]], "relaxed_in": "r²SCAN", "starting_structure": "a calculated one from the Alexandria database"}, "ground_state": {"method": "r²SCAN", "program": "dft", "energy_above_hull_meV_per_atom": 22, "magnetic_order": "none"}, "notes_on_the_results": {"notes": ["By Löwdin's projections in the DFT code, Ir's d orbitals hold 7.93 electrons, and dxy + dx²−y² − (dxz + dyz)/2 − dz² is −0.07, with z along the axis of Vzz. These counts move charge from anions to cations, so they compare only between sites with like neighbours, and to about 0.03 electron. A positive imbalance makes Vzz more positive, but uneven p orbitals, which aren't counted, often outweigh it.", "The gradient at Ir is less sure than the known error says.", "The remaining notes are on the crystal's structure and ground state.", "At its size, the gap in r²SCAN is typically 20 to 40% too narrow, by our tests, and can be under half the real one."]}, "run_times": {"this_property": ["r²SCAN single point with electric field gradients (16 atoms, 5×5×5 k-mesh): 39 s on 4 vCPUs (Intel Xeon).", "r²SCAN single point (16 atoms, 5×5×5 k-mesh): 27 s on 4 vCPUs (Intel Xeon).", "Together these used 4.4 vCPU-minutes."]}}